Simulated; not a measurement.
{"formula": "Pb2O3", "space_group": "P2_1/c", "property": "relaxed structure and ground state", "method": {"name": "PBE", "program": "VASP 6.6.1", "in_general": "The crystal is relaxed with density functional theory in VASP, a plane-wave PAW code, using PBE, a GGA functional, with spin. DFT starts from a learned potential's guess (PET-MAD or PET-OMat) where that lies near the starting structure, and from the starting structure too where the guess goes far. A few collinear magnetic orders are tried wherever a moment survives, and the relaxation keeps the starting symmetry unless such an order lowers it. All this is at 0 K, for perfectly ordered crystals, without zero-point energy, spin–orbit coupling, a Hubbard U or long-range dispersion forces. VASP gives the energies, forces and stresses, and our own optimiser moves the atoms and the cell, with the stress corrected for the finite cutoff.", "caveats": ["Spin–orbit coupling, which is left out, may narrow or close this gap. In our tests on 186 insulators with lead, pooled over methods from PBE and r²SCAN to hybrids and G₀W₀, it took 0.3 eV off the gap in the median, and up to 1.4."]}, "structure": {"cell": {"a": 7.703, "b": 5.768, "c": 7.975, "beta": 112.69}, "sites": [["Pb", "4e", 0.0883, 0.2458, 0.1154], ["Pb", "4e", 0.385, 0.7446, 0.8487], ["O", "4e", 0.0672, 0.066, 0.3595], ["O", "4e", 0.1904, 0.5918, 0.5508], ["O", "4e", 0.3688, 0.1294, 0.7624]], "relaxed_in": "PBE", "starting_structure": "a calculated one from the Materials Project", "before_relaxation": {"space_group": "P2_1/c", "cell": {"a": 7.601, "b": 5.681, "c": 7.851, "beta": 112.93}, "sites": [["Pb", "4e", 0.0886, 0.2456, 0.1171], ["Pb", "4e", 0.3877, 0.7417, 0.8539], ["O", "4e", 0.0663, 0.0675, 0.3596], ["O", "4e", 0.1906, 0.5912, 0.5504], ["O", "4e", 0.3687, 0.1269, 0.7651]]}}, "values": {"volume_Å3_per_atom": 16.34, "density_g_per_cm3": 9.4, "formation_energy_eV_per_atom": -0.933, "band_gap_eV": 1.04, "least_direct_gap_eV": 1.14, "magnetic_order": "none"}, "notes_on_the_results": {"notes": ["Relaxed Pb₂O₃: space group P2_1/c, 20 atoms in the primitive cell, 16.34 Å³ per atom, 9.40 g/cm³", "Neighbours: Pb1 has 6 O at 2.15 to 2.27 Å [PbO₆ octahedron, angles 80 to 98°]. Pb2 has 4 O at 2.31 to 2.76 Å [PbO₄, with angles of 80 to 165°; 2 more O at 3.03 to 3.06 Å]. O1 has 3 Pb (1 at 2.25, 1 at 2.26 and 1 at 2.27 Å). O2 has 4 Pb (2 at 2.23, 1 at 2.43 and 1 at 2.76 Å). O3 has 3 Pb (1 at 2.15, 1 at 2.31 and 1 at 2.47 Å). The shortest Pb–Pb distance is 3.37 Å.", "Formation energy: −0.933 eV per atom, from fcc Pb (space group Fm-3m) and O₂ molecules.", "Magnetism: no moments survive from a start with parallel spins.", "Band gap (PBE): 1.04 eV, indirect, from a point near k = (0.06, 0.19, −0.06) to the zone-boundary point k = (0.5, 0, 0). The least direct gap is 1.14 eV, at the zone-boundary point k = (0.5, 0, 0). Spin–orbit coupling, which is left out, may narrow or close this gap. In our tests on 186 insulators with lead, pooled over methods from PBE and r²SCAN to hybrids and G₀W₀, it took 0.3 eV off the gap in the median, and up to 1.4. Here k is in the reciprocal axes of the conventional cell."]}, "run_times": {"this_calculation": ["VASP, PBE single point, 2 runs (20 atoms): 82 s (24 k-points, spin-polarised, light settings) and 2.5 min (64 k-points) on 32 vCPUs (AMD EPYC).", "The learned potential PET-OMat, finite-difference Hessian to precondition DFT's relaxation (20 atoms): 15 s on 4 vCPUs (Intel Xeon).", "VASP, PBE relaxation (20 atoms, 24 k-points, 3 steps): 2.8 min on 32 vCPUs (AMD EPYC).", "VASP, PBE single point with band energies (20 atoms, 36 k-points, bands at 154 k-points): 8.0 min on 32 vCPUs (Intel Xeon).", "Together these used 7.8 vCPU-hours."]}}